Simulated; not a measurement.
{"formula": "Li3PS4", "space_group": "Pmn2_1", "property": "electronic permittivity and Born charges", "method": {"name": "HSE06 perturbation theory, with the ions held, on the structure from r²SCAN", "program": "dft", "known_error": "In our tests of HSE06 on 19 crystals without moments, the electronic permittivity was typically 2% from the measured one, and at worst 35% too low."}, "notes": ["The indices and the reflectance, at normal incidence, hold well below the gap and above the vibrations, and the polarisability is by Clausius and Mossotti's relation. A single permittivity is a mean over directions, and the single index and the reflectance follow from the mean electronic permittivity. The principal indices are listed lowest first, and the birefringence is their spread.", "Tensors have x along a and y in the plane of a and b, and a Born tensor is that of the atom at its site's listed position, with a row for each direction of the field. An element's sites are numbered in the structure's order.", "The structure's stability wasn't tested in HSE06.", "The remaining notes are on the crystal's structure and ground state.", "The gap in r²SCAN is typically 20 to 30% too narrow, by our tests."], "caution": "Some of these results are doubtful; see the notes after them.", "values": {"electronic_permittivity": 3.77, "refractive_index": 1.94, "principal_refractive_indices": [1.933, 1.938, 1.957], "birefringence": 0.024, "reflectance_below_the_gap": 0.103, "electronic_polarisability_Å3_per_formula_unit": 18.0, "electronic_permittivity_tensor": [[3.76, 0, 0], [0, 3.74, 0], [0, 0, 3.83]], "born_charges_e": [{"site": "Li1", "mean": 1.12, "tensor": [[1.3, 0, 0], [0, 0.91, 0.07], [0, -0.23, 1.15]]}, {"site": "Li2", "mean": 1.07, "tensor": [[0.96, -0.12, -0.17], [0.17, 1.16, 0.01], [0.19, -0.11, 1.09]]}, {"site": "P", "mean": 2.64, "tensor": [[2.79, 0, 0], [0, 2.4, 0.07], [0, 0.07, 2.74]]}, {"site": "S1", "mean": -1.46, "tensor": [[-1.05, 0, 0], [0, -2.03, -0.34], [0, -0.3, -1.31]]}, {"site": "S2", "mean": -1.44, "tensor": [[-1.12, 0, 0], [0, -1.02, 0], [0, -0.02, -2.19]]}, {"site": "S3", "mean": -1.5, "tensor": [[-1.92, 0.46, -0.33], [0.33, -1.28, 0.13], [-0.33, 0.08, -1.29]]}]}, "structure": {"cell": {"a": 7.732, "b": 6.578, "c": 6.188}, "sites": [["Li", "2a", 0, 0.1467, 0], ["Li", "4b", 0.2435, 0.3162, 0.4904], ["P", "2a", 0, 0.8181, 0.4898], ["S", "2a", 0, 0.1117, 0.6001], ["S", "2a", 0, 0.8096, 0.1583], ["S", "4b", 0.2177, 0.6727, 0.5993]], "relaxed_in": "r²SCAN", "starting_structure": "a calculated one from the Materials Cloud three-dimensional crystals database, as copied in the data set Massive Atomic Diversity"}, "ground_state": {"method": "r²SCAN", "program": "dft", "energy_above_hull_meV_per_atom": 0, "magnetic_order": "none"}, "notes_on_the_results": {"notes": ["Those differ slightly, which adds to the error of any difference between the runs, and can by itself fail a check.", "The field's first k-mesh was too coarse, so HSE06's response is from a finer one."]}, "run_times": {"this_property": ["HSE06 single point (16 atoms, 8 k-points): 11 s on 16 vCPUs (AMD EPYC).", "HSE06 DFPT permittivity and Born charges with their ground state (16 atoms, 8 k-points): 6.5 min on 16 vCPUs (AMD EPYC).", "r²SCAN DFPT permittivity and Born charges with their ground state (16 atoms, 8 k-points): 51 s on 4 vCPUs (AMD EPYC).", "r²SCAN DFPT permittivity and Born charges with their ground state (16 atoms, 36 k-points, further k-points of its own for the field's response): 14 s on 16 vCPUs (AMD EPYC).", "HSE06 DFPT permittivity and Born charges with their ground state (16 atoms, 36 k-points, further k-points of its own for the field's response): 42 s on 32 vCPUs (AMD EPYC).", "Together these used 2.3 vCPU-hours."]}}